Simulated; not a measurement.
{"material": "amorphous Sc₀.₉Al₀.₁O₁.₅ on Ge", "family": "amorphous insulators on silicon, germanium and other cubic channels", "design": {"channel": "Ge", "host": "Sc", "guest": "Al", "share": 0.1, "nitrogen": 0}, "what": "one periodic stack of amorphous Sc₀.₉Al₀.₁O₁.₅ and Ge(001), with two interfaces", "formula": "Al5Sc47Ge88O94", "method": "A stack is periodic, with two abrupt interfaces on Ge(001), and has no native oxide, interlayer, hydrogen or fixed charge. The insulator has just enough extra anions to take the electrons of the faces' cut bonds. The insulator was melted and quenched between the faces by the learned potential PET-MAD, with every mass set to 25 u, under restraints that keep the channel whole, its back bonds free of anions, the anions apart and the film unpolarised. Then r²SCAN relaxed it for up to about eight steps at one k-point, with the channel's inner planes held, and lined up the two sides by the potentials at their atoms. The insulator's edges are medians over 6 cells of the glass alone, which PET-MAD quenched and r²SCAN relaxed. They are from PBE0 with 1/ε∞ of exact exchange, in one snapshot of PET-MAD's zero-point and 300 K vibrations. The channel's edges are HSE06's at r²SCAN's lattice, with the valence edge raised as spin–orbit coupling raises r²SCAN's. The code is our DFT code, but for the channel's lattice and spin–orbit shift and the glass's ε∞, which are VASP's.", "check_against_measurements": {"summary": "This method failed its check, against internal photoemission from one group on 12 channels and photoemission from seven groups on silicon. Between channels, a change in the insulator's conduction edge over the channel's valence edge was 0.68 eV off (root mean square), where 0.5 was allowed and predicting no change gives 0.70. A change of insulator was 0.69 eV off for electrons, against 0.64, and 0.87 for holes, against 0.92. Without silica, both were about twice as far off as predicting no change. Against internal photoemission, the conduction edges of insulators other than silica lay 0.5 eV too low on silicon, on average, and 0.5 eV too high on germanium. Barriers for holes were 0.7 eV too high on average, and Al₂O₃'s and HfO₂'s on silicon 0.9 to 2.3 eV too high. Nine of the alloy channels weren't compared, SiGe among them. The channel's gap, which the barrier for electrons subtracts, is unchecked, as are the density, the permittivity and the bonds.", "properties": {}}, "caveats": ["The potential feels no long-range field, and it sets where the ions near the interface end up, and so the interface's dipole. Melting eight pairs again in r²SCAN moved their mean barriers by up to 0.7 eV, and the standard errors leave that out.", "A stack has a gap if r²SCAN gives it over 0.3 eV at its one k-point. The others are averaged in, and the mean is unsound if they are the majority.", "By our own rule, a cell is partly crystallised if its cations' strongest Bragg peak is over half a perfect crystal's. Glassy ones have 0.15 to 0.4 of it, and some lie between.", "The hybrid's gaps of these glasses can miss those of real films by about 2 eV either way. Silica's is 9.9 eV against a measured 8.9 (Afanas'ev and Stesmans, 2000)."], "this_stack": {"electron_barrier_ev": 2.427, "hole_barrier_ev": 2.915, "r2scan_gap_at_one_k_point_ev": 0.821}, "mean_of_all_stacks": {"electron_barrier_ev": 2.699, "hole_barrier_ev": 2.643, "percent_with_a_gap": 100.0}, "partly_crystallised": false, "strongest_bragg_peak_of_the_cations": 0.255, "mean_atom_of_the_channel_faces": {"bonds_to_insulator_anions": 2.0, "bonds_to_insulator_cations": 0.062, "bonds_along_the_face": 0.0, "share_with_under_four_bonds": 0.0}, "largest_force_left_ev_angstrom": 0.032, "quench_ps": 13.8, "structure_from_learned_potential": {"lattice_angstrom": [[11.361, 0.0, 0.0], [0.0, 11.361, 0.0], [0.0, 0.0, 31.623]], "sites_fractional": [["Ge", 0.0049, 0.0235, 0.4532], ["Ge", 0.2321, 0.2197, 0.4453], ["Ge", 0.9906, 0.4953, 0.4509], ["Ge", 0.281, 0.7733, 0.4494], ["Ge", 0.4919, 0.9777, 0.4487], ["Ge", 0.7726, 0.2859, 0.4593], ["Ge", 0.5174, 0.5163, 0.4458], ["Ge", 0.7208, 0.7256, 0.4537], ["Ge", 0.1248, 0.3746, 0.4058], ["Ge", 0.3812, 0.1173, 0.4035], ["Ge", 0.1238, 0.878, 0.409], ["Ge", 0.3794, 0.6308, 0.4028], ["Ge", 0.6336, 0.3759, 0.4061], ["Ge", 0.8716, 0.1399, 0.4085], ["Ge", 0.6285, 0.869, 0.4045], ["Ge", 0.8739, 0.632, 0.4074], ["Ge", 0.9995, 0.252, 0.36], ["Ge", 0.2476, 0.9983, 0.3602], ["Ge", 0.0015, 0.7536, 0.3621], ["Ge", 0.2509, 0.5015, 0.361], ["Ge", 0.5039, 0.2514, 0.3613], ["Ge", 0.7525, 0.0042, 0.3624], ["Ge", 0.503, 0.7518, 0.358], ["Ge", 0.7548, 0.5022, 0.3605], ["Ge", 0.125, 0.125, 0.3143], ["Ge", 0.375, 0.375, 0.3143], ["Ge", 0.125, 0.625, 0.3143], ["Ge", 0.375, 0.875, 0.3143], ["Ge", 0.625, 0.125, 0.3143], ["Ge", 0.875, 0.375, 0.3143], ["Ge", 0.625, 0.625, 0.3143], ["Ge", 0.875, 0.875, 0.3143], ["Ge", 0.0, 0.0, 0.2694], ["Ge", 0.25, 0.25, 0.2694], ["Ge", 0.0, 0.5, 0.2694], ["Ge", 0.25, 0.75, 0.2694], ["Ge", 0.5, 0.0, 0.2694], ["Ge", 0.75, 0.25, 0.2694], ["Ge", 0.5, 0.5, 0.2694], ["Ge", 0.75, 0.75, 0.2694], ["Ge", 0.125, 0.375, 0.2245], ["Ge", 0.375, 0.125, 0.2245], ["Ge", 0.125, 0.875, 0.2245], ["Ge", 0.375, 0.625, 0.2245], ["Ge", 0.625, 0.375, 0.2245], ["Ge", 0.875, 0.125, 0.2245], ["Ge", 0.625, 0.875, 0.2245], ["Ge", 0.875, 0.625, 0.2245], ["Ge", 0.0, 0.25, 0.1796], ["Ge", 0.25, 0.0, 0.1796], ["Ge", 0.0, 0.75, 0.1796], ["Ge", 0.25, 0.5, 0.1796], ["Ge", 0.5, 0.25, 0.1796], ["Ge", 0.75, 0.0, 0.1796], ["Ge", 0.5, 0.75, 0.1796], ["Ge", 0.75, 0.5, 0.1796], ["Ge", 0.125, 0.125, 0.1347], ["Ge", 0.375, 0.375, 0.1347], ["Ge", 0.125, 0.625, 0.1347], ["Ge", 0.375, 0.875, 0.1347], ["Ge", 0.625, 0.125, 0.1347], ["Ge", 0.875, 0.375, 0.1347], ["Ge", 0.625, 0.625, 0.1347], ["Ge", 0.875, 0.875, 0.1347], ["Ge", 0.9981, 0.0021, 0.0875], ["Ge", 0.2437, 0.2543, 0.0913], ["Ge", 0.0008, 0.4988, 0.0886], ["Ge", 0.2517, 0.7501, 0.0846], ["Ge", 0.4997, 0.9981, 0.0885], ["Ge", 0.7514, 0.2507, 0.0872], ["Ge", 0.493, 0.5098, 0.0878], ["Ge", 0.7451, 0.7555, 0.0914], ["Ge", 0.124, 0.3721, 0.0424], ["Ge", 0.3611, 0.122, 0.0495], ["Ge", 0.1219, 0.8769, 0.0413], ["Ge", 0.3784, 0.6316, 0.0332], ["Ge", 0.6212, 0.3827, 0.0468], ["Ge", 0.8786, 0.13, 0.0392], ["Ge", 0.6294, 0.8773, 0.0424], ["Ge", 0.8722, 0.633, 0.0495], ["Ge", 0.0226, 0.2342, 0.9917], ["Ge", 0.2307, 0.0222, 0.9985], ["Ge", 0.9744, 0.7638, 0.0004], ["Ge", 0.2599, 0.474, 0.993], ["Ge", 0.4776, 0.2603, 0.0103], ["Ge", 0.7709, 0.9837, 0.996], ["Ge", 0.5404, 0.7457, 0.9869], ["Ge", 0.7338, 0.5271, 0.0051], ["O", 0.6129, 0.6198, 0.8621], ["O", 0.4084, 0.4492, 0.6325], ["O", 0.0967, 0.1095, 0.6797], ["O", 0.0475, 0.5406, 0.5012], ["O", 0.4904, 0.2571, 0.5663], ["O", 0.7411, 0.0629, 0.5723], ["Sc", 0.5044, 0.4336, 0.7446], ["Al", 0.0685, 0.6408, 0.6111], ["Sc", 0.9153, 0.5103, 0.8377], ["O", 0.641, 0.6245, 0.9724], ["O", 0.6594, 0.1853, 0.8187], ["O", 0.7704, 0.5416, 0.7963], ["O", 0.7387, 0.231, 0.5101], ["Sc", 0.79, 0.7082, 0.593], ["O", 0.0967, 0.1984, 0.8511], ["Sc", 0.5013, 0.891, 0.8219], ["O", 0.4966, 0.9968, 0.7742], ["Sc", 0.9805, 0.5079, 0.936], ["O", 0.0594, 0.8985, 0.8617], ["Al", 0.1819, 0.8407, 0.7564], ["O", 0.2742, 0.5058, 0.5504], ["O", 0.1753, 0.4999, 0.9471], ["Sc", 0.7224, 0.3539, 0.8106], ["O", 0.8189, 0.9375, 0.6895], ["O", 0.8662, 0.5991, 0.893], ["Sc", 0.2256, 0.543, 0.7803], ["O", 0.0818, 0.868, 0.6427], ["O", 0.3376, 0.3912, 0.8862], ["Sc", 0.0683, 0.9105, 0.5822], ["O", 0.596, 0.5649, 0.7158], ["Sc", 0.371, 0.3648, 0.532], ["O", 0.9951, 0.1018, 0.5916], ["O", 0.7808, 0.8315, 0.8796], ["O", 0.2951, 0.0812, 0.7207], ["O", 0.9324, 0.6769, 0.6349], ["O", 0.8867, 0.4573, 0.6864], ["Sc", 0.0717, 0.3169, 0.7901], ["O", 0.8678, 0.0198, 0.7844], ["Sc", 0.6644, 0.9415, 0.7368], ["O", 0.9791, 0.3014, 0.9442], ["Sc", 0.4534, 0.2956, 0.9224], ["O", 0.1274, 0.6179, 0.7237], ["Sc", 0.2901, 0.6542, 0.6905], ["O", 0.8963, 0.8544, 0.5765], ["Sc", 0.959, 0.7599, 0.8875], ["O", 0.0318, 0.5111, 0.7872], ["Sc", 0.8044, 0.927, 0.5331], ["O", 0.5478, 0.8306, 0.9387], ["O", 0.8726, 0.3153, 0.6], ["Sc", 0.9532, 0.0567, 0.7285], ["Sc", 0.4739, 0.5031, 0.8541], ["Sc", 0.4684, 0.0921, 0.6903], ["O", 0.3248, 0.5949, 0.8371], ["O", 0.4725, 0.2659, 0.7252], ["O", 0.5727, 0.0384, 0.4902], ["O", 0.1325, 0.1291, 0.9758], ["O", 0.0646, 0.503, 0.5838], ["Sc", 0.7096, 0.9958, 0.6367], ["O", 0.9972, 0.6878, 0.9531], ["O", 0.3382, 0.1758, 0.8015], ["Sc", 0.7988, 0.4651, 0.629], ["Sc", 0.201, 0.9554, 0.6777], ["O", 0.9179, 0.7054, 0.8246], ["O", 0.8753, 0.8724, 0.9807], ["Sc", 0.938, 0.2716, 0.8789], ["O", 0.8807, 0.1038, 0.8657], ["O", 0.49, 0.0101, 0.5811], ["Sc", 0.065, 0.4733, 0.6933], ["O", 0.1207, 0.3372, 0.6513], ["Sc", 0.0175, 0.0444, 0.8294], ["Sc", 0.2701, 0.248, 0.8536], ["Sc", 0.1435, 0.1756, 0.5382], ["O", 0.1485, 0.3574, 0.7326], ["Sc", 0.7484, 0.0418, 0.8336], ["Sc", 0.7656, 0.5351, 0.7306], ["Sc", 0.2027, 0.5114, 0.878], ["O", 0.8709, 0.4087, 0.4744], ["O", 0.3838, 0.8792, 0.4694], ["O", 0.2756, 0.2543, 0.497], ["Al", 0.6719, 0.8966, 0.9113], ["O", 0.1754, 0.5798, 0.6471], ["O", 0.5276, 0.398, 0.8061], ["Sc", 0.3425, 0.0952, 0.5959], ["O", 0.6088, 0.1529, 0.6502], ["Sc", 0.7371, 0.7105, 0.8299], ["Sc", 0.707, 0.2492, 0.6967], ["Sc", 0.5428, 0.5651, 0.6551], ["Sc", 0.9879, 0.2132, 0.6413], ["O", 0.2208, 0.9444, 0.7949], ["Sc", 0.4887, 0.8616, 0.6285], ["O", 0.3548, 0.5384, 0.7352], ["O", 0.2316, 0.699, 0.4926], ["O", 0.7157, 0.009, 0.9457], ["O", 0.0345, 0.4367, 0.8797], ["O", 0.3738, 0.3616, 0.9799], ["Sc", 0.5165, 0.176, 0.7806], ["O", 0.2094, 0.396, 0.8188], ["O", 0.0483, 0.8857, 0.73], ["O", 0.3815, 0.1528, 0.8922], ["O", 0.6595, 0.8388, 0.7943], ["O", 0.1201, 0.7265, 0.5687], ["O", 0.6481, 0.3877, 0.6524], ["Sc", 0.5881, 0.119, 0.5445], ["O", 0.0032, 0.2759, 0.5285], ["O", 0.3144, 0.9616, 0.9582], ["Al", 0.2437, 0.0835, 0.7732], ["O", 0.8134, 0.4713, 0.9619], ["O", 0.5327, 0.1912, 0.9655], ["Sc", 0.2287, 0.4321, 0.6078], ["O", 0.7893, 0.3906, 0.8719], ["O", 0.7614, 0.7845, 0.5025], ["O", 0.1215, 0.6731, 0.8798], ["O", 0.4585, 0.4339, 0.4863], ["O", 0.4308, 0.7048, 0.6505], ["O", 0.205, 0.0217, 0.5648], ["O", 0.5705, 0.9354, 0.6804], ["O", 0.5605, 0.4199, 0.9035], ["O", 0.2739, 0.8203, 0.7133], ["Sc", 0.9378, 0.8027, 0.6823], ["O", 0.6951, 0.6138, 0.6339], ["Sc", 0.9443, 0.4412, 0.5444], ["Sc", 0.9964, 0.675, 0.7691], ["O", 0.8688, 0.6905, 0.7258], ["O", 0.3653, 0.8786, 0.8643], ["Sc", 0.706, 0.5164, 0.9077], ["O", 0.1651, 0.7246, 0.7919], ["O", 0.8705, 0.1805, 0.6893], ["O", 0.9076, 0.3218, 0.8119], ["O", 0.5895, 0.9716, 0.87], ["O", 0.3484, 0.9718, 0.6445], ["O", 0.1272, 0.1156, 0.4692], ["Sc", 0.2234, 0.2358, 0.6929], ["Al", 0.169, 0.6128, 0.5315], ["O", 0.6175, 0.6177, 0.4699], ["O", 0.8227, 0.5451, 0.5697], ["O", 0.6978, 0.3651, 0.7452], ["O", 0.2499, 0.2673, 0.5774], ["Sc", 0.4199, 0.9871, 0.9103], ["O", 0.3668, 0.2015, 0.6508], ["O", 0.9383, 0.0107, 0.5046], ["Sc", 0.8724, 0.1865, 0.5554], ["Sc", 0.5053, 0.3013, 0.6281], ["Sc", 0.2066, 0.801, 0.8493], ["O", 0.0887, 0.1304, 0.7703], ["O", 0.6432, 0.1115, 0.7323], ["O", 0.6642, 0.8472, 0.6076]]}, "structure_after_r2scan": {"lattice_angstrom": [[11.361, 0.0, 0.0], [0.0, 11.361, 0.0], [0.0, 0.0, 31.623]], "sites_fractional": [["Ge", 0.0069, 0.0211, 0.4523], ["Ge", 0.2317, 0.2202, 0.4434], ["Ge", 0.9873, 0.4899, 0.4507], ["Ge", 0.2775, 0.7697, 0.4478], ["Ge", 0.4848, 0.975, 0.4471], ["Ge", 0.7719, 0.2798, 0.4585], ["Ge", 0.5165, 0.5152, 0.4463], ["Ge", 0.7196, 0.7249, 0.4497], ["Ge", 0.1227, 0.3738, 0.4055], ["Ge", 0.3788, 0.1171, 0.4026], ["Ge", 0.1214, 0.8747, 0.4087], ["Ge", 0.3782, 0.6278, 0.4028], ["Ge", 0.6305, 0.3739, 0.4069], ["Ge", 0.8716, 0.136, 0.4085], ["Ge", 0.6238, 0.8688, 0.4032], ["Ge", 0.8737, 0.6275, 0.4068], ["Ge", 0.9981, 0.2501, 0.3595], ["Ge", 0.2454, 0.9966, 0.3596], ["Ge", 0.9998, 0.751, 0.361], ["Ge", 0.2497, 0.5004, 0.3601], ["Ge", 0.5031, 0.2505, 0.3604], ["Ge", 0.7508, 0.0024, 0.3614], ["Ge", 0.5006, 0.7491, 0.3572], ["Ge", 0.7527, 0.4987, 0.3602], ["Ge", 0.125, 0.125, 0.3143], ["Ge", 0.375, 0.375, 0.3143], ["Ge", 0.125, 0.625, 0.3143], ["Ge", 0.375, 0.875, 0.3143], ["Ge", 0.625, 0.125, 0.3143], ["Ge", 0.875, 0.375, 0.3143], ["Ge", 0.625, 0.625, 0.3143], ["Ge", 0.875, 0.875, 0.3143], ["Ge", 0.0, 0.0, 0.2694], ["Ge", 0.25, 0.25, 0.2694], ["Ge", 0.0, 0.5, 0.2694], ["Ge", 0.25, 0.75, 0.2694], ["Ge", 0.5, 0.0, 0.2694], ["Ge", 0.75, 0.25, 0.2694], ["Ge", 0.5, 0.5, 0.2694], ["Ge", 0.75, 0.75, 0.2694], ["Ge", 0.125, 0.375, 0.2245], ["Ge", 0.375, 0.125, 0.2245], ["Ge", 0.125, 0.875, 0.2245], ["Ge", 0.375, 0.625, 0.2245], ["Ge", 0.625, 0.375, 0.2245], ["Ge", 0.875, 0.125, 0.2245], ["Ge", 0.625, 0.875, 0.2245], ["Ge", 0.875, 0.625, 0.2245], ["Ge", 0.0, 0.25, 0.1796], ["Ge", 0.25, 0.0, 0.1796], ["Ge", 0.0, 0.75, 0.1796], ["Ge", 0.25, 0.5, 0.1796], ["Ge", 0.5, 0.25, 0.1796], ["Ge", 0.75, 0.0, 0.1796], ["Ge", 0.5, 0.75, 0.1796], ["Ge", 0.75, 0.5, 0.1796], ["Ge", 0.125, 0.125, 0.1347], ["Ge", 0.375, 0.375, 0.1347], ["Ge", 0.125, 0.625, 0.1347], ["Ge", 0.375, 0.875, 0.1347], ["Ge", 0.625, 0.125, 0.1347], ["Ge", 0.875, 0.375, 0.1347], ["Ge", 0.625, 0.625, 0.1347], ["Ge", 0.875, 0.875, 0.1347], ["Ge", 0.999, 0.0008, 0.0876], ["Ge", 0.2456, 0.2519, 0.0916], ["Ge", 0.0023, 0.4973, 0.0894], ["Ge", 0.2536, 0.7483, 0.0852], ["Ge", 0.5005, 0.9971, 0.0892], ["Ge", 0.7528, 0.2492, 0.0879], ["Ge", 0.4948, 0.5082, 0.0879], ["Ge", 0.7465, 0.7544, 0.0919], ["Ge", 0.1256, 0.3705, 0.0428], ["Ge", 0.3635, 0.1202, 0.0492], ["Ge", 0.1244, 0.8752, 0.0416], ["Ge", 0.3798, 0.629, 0.0328], ["Ge", 0.6237, 0.3806, 0.0469], ["Ge", 0.8792, 0.1283, 0.0391], ["Ge", 0.631, 0.8767, 0.043], ["Ge", 0.8746, 0.631, 0.0502], ["Ge", 0.0265, 0.2313, 0.993], ["Ge", 0.2335, 0.0199, 0.9985], ["Ge", 0.9766, 0.7609, 0.0014], ["Ge", 0.2638, 0.4693, 0.994], ["Ge", 0.4807, 0.2582, 0.0108], ["Ge", 0.7734, 0.9788, 0.9968], ["Ge", 0.5461, 0.742, 0.9888], ["Ge", 0.7384, 0.524, 0.0062], ["O", 0.6187, 0.614, 0.8631], ["O", 0.4083, 0.4396, 0.6313], ["O", 0.0941, 0.0998, 0.6796], ["O", 0.0445, 0.5346, 0.5012], ["O", 0.4895, 0.247, 0.5666], ["O", 0.7379, 0.051, 0.5713], ["Sc", 0.5092, 0.4228, 0.7456], ["Al", 0.0686, 0.633, 0.6109], ["Sc", 0.9193, 0.5032, 0.8384], ["O", 0.6447, 0.6213, 0.9742], ["O", 0.6653, 0.1748, 0.8191], ["O", 0.7744, 0.5331, 0.7973], ["O", 0.7404, 0.2207, 0.509], ["Sc", 0.7902, 0.6984, 0.5946], ["O", 0.1034, 0.1942, 0.8506], ["Sc", 0.5063, 0.8815, 0.8227], ["O", 0.4966, 0.9848, 0.7742], ["Sc", 0.9856, 0.5039, 0.9367], ["O", 0.0634, 0.8917, 0.8632], ["Al", 0.1823, 0.8367, 0.7571], ["O", 0.2687, 0.4985, 0.5497], ["O", 0.1813, 0.4959, 0.9477], ["Sc", 0.7263, 0.3449, 0.8119], ["O", 0.8161, 0.9248, 0.6896], ["O", 0.8714, 0.5932, 0.8936], ["Sc", 0.2311, 0.5372, 0.7807], ["O", 0.0812, 0.8589, 0.6424], ["O", 0.3429, 0.3865, 0.8861], ["Sc", 0.0632, 0.9063, 0.5825], ["O", 0.6001, 0.5533, 0.717], ["Sc", 0.3731, 0.3605, 0.5324], ["O", 0.9818, 0.0849, 0.5943], ["O", 0.7843, 0.8278, 0.8797], ["O", 0.2942, 0.0734, 0.7205], ["O", 0.9336, 0.6689, 0.6355], ["O", 0.8885, 0.448, 0.6866], ["Sc", 0.0756, 0.3124, 0.7904], ["O", 0.8789, 0.0109, 0.7869], ["Sc", 0.662, 0.9269, 0.7359], ["O", 0.983, 0.2989, 0.9455], ["Sc", 0.4566, 0.291, 0.9226], ["O", 0.1312, 0.6081, 0.7244], ["Sc", 0.291, 0.6463, 0.6911], ["O", 0.8952, 0.8423, 0.5752], ["Sc", 0.9636, 0.7548, 0.8883], ["O", 0.0377, 0.5041, 0.7887], ["Sc", 0.8077, 0.9194, 0.5316], ["O", 0.5509, 0.8237, 0.94], ["O", 0.8687, 0.3036, 0.6006], ["Sc", 0.9546, 0.0499, 0.7294], ["Sc", 0.4791, 0.498, 0.8549], ["Sc", 0.4643, 0.0805, 0.6897], ["O", 0.3291, 0.5901, 0.8374], ["O", 0.4862, 0.2527, 0.7248], ["O", 0.563, 0.0354, 0.4892], ["O", 0.1339, 0.1256, 0.9763], ["O", 0.0595, 0.4923, 0.5859], ["Sc", 0.7083, 0.9863, 0.6364], ["O", 0.0018, 0.6837, 0.9543], ["O", 0.3426, 0.1698, 0.8005], ["Sc", 0.7983, 0.4539, 0.6297], ["Sc", 0.1989, 0.9458, 0.6778], ["O", 0.9226, 0.6987, 0.8254], ["O", 0.8767, 0.8674, 0.9814], ["Sc", 0.9442, 0.2652, 0.88], ["O", 0.8888, 0.0984, 0.8663], ["O", 0.4879, 0.0004, 0.5812], ["Sc", 0.0665, 0.4661, 0.6924], ["O", 0.1191, 0.3272, 0.6508], ["Sc", 0.0255, 0.0378, 0.8296], ["Sc", 0.2766, 0.2435, 0.8529], ["Sc", 0.1485, 0.1732, 0.5353], ["O", 0.1496, 0.3508, 0.732], ["Sc", 0.7576, 0.0327, 0.8348], ["Sc", 0.7695, 0.5248, 0.7315], ["Sc", 0.2071, 0.5057, 0.8784], ["O", 0.87, 0.4014, 0.4741], ["O", 0.3764, 0.8781, 0.4683], ["O", 0.2774, 0.255, 0.4951], ["Al", 0.6745, 0.8898, 0.9121], ["O", 0.1765, 0.5727, 0.6469], ["O", 0.5335, 0.3924, 0.8073], ["Sc", 0.3408, 0.0869, 0.5958], ["O", 0.6072, 0.1418, 0.651], ["Sc", 0.7424, 0.703, 0.8302], ["Sc", 0.7028, 0.2372, 0.6984], ["Sc", 0.5439, 0.5539, 0.6563], ["Sc", 0.983, 0.203, 0.6419], ["O", 0.2149, 0.9424, 0.7956], ["Sc", 0.4869, 0.8508, 0.6281], ["O", 0.3596, 0.5297, 0.7354], ["O", 0.2318, 0.6901, 0.4905], ["O", 0.7175, 0.0026, 0.9464], ["O", 0.0398, 0.4306, 0.8803], ["O", 0.3768, 0.3587, 0.9804], ["Sc", 0.5239, 0.1616, 0.7807], ["O", 0.216, 0.3903, 0.8185], ["O", 0.0498, 0.8797, 0.7297], ["O", 0.388, 0.1483, 0.8916], ["O", 0.6624, 0.8286, 0.7943], ["O", 0.1194, 0.717, 0.5681], ["O", 0.6467, 0.3775, 0.6535], ["Sc", 0.5851, 0.1089, 0.5441], ["O", 0.0034, 0.2666, 0.5303], ["O", 0.3145, 0.96, 0.9573], ["Al", 0.2453, 0.0792, 0.7731], ["O", 0.8179, 0.4689, 0.9628], ["O", 0.5345, 0.1877, 0.9661], ["Sc", 0.2266, 0.424, 0.6071], ["O", 0.7948, 0.3841, 0.8731], ["O", 0.7629, 0.7867, 0.4976], ["O", 0.1246, 0.6667, 0.8803], ["O", 0.4643, 0.4365, 0.489], ["O", 0.4329, 0.6949, 0.6519], ["O", 0.1994, 0.02, 0.5649], ["O", 0.5671, 0.926, 0.6802], ["O", 0.5651, 0.415, 0.9043], ["O", 0.2734, 0.8128, 0.7139], ["Sc", 0.9384, 0.7941, 0.683], ["O", 0.6959, 0.6027, 0.6355], ["Sc", 0.9436, 0.4333, 0.5447], ["Sc", 0.0011, 0.667, 0.7698], ["O", 0.8737, 0.6801, 0.7266], ["O", 0.3687, 0.8735, 0.8641], ["Sc", 0.7116, 0.5097, 0.9084], ["O", 0.1687, 0.7196, 0.7921], ["O", 0.8677, 0.1695, 0.69], ["O", 0.9118, 0.3161, 0.813], ["O", 0.5924, 0.9637, 0.8707], ["O", 0.3467, 0.9632, 0.6445], ["O", 0.1286, 0.115, 0.4674], ["Sc", 0.2184, 0.2265, 0.6922], ["Al", 0.1678, 0.6076, 0.5299], ["O", 0.6165, 0.6197, 0.4679], ["O", 0.8212, 0.5362, 0.5706], ["O", 0.7029, 0.3553, 0.7466], ["O", 0.2519, 0.2614, 0.5763], ["Sc", 0.4236, 0.9833, 0.9101], ["O", 0.3643, 0.1931, 0.6512], ["O", 0.9446, 0.004, 0.5043], ["Sc", 0.8701, 0.1762, 0.5559], ["Sc", 0.5045, 0.2915, 0.6285], ["Sc", 0.2096, 0.7953, 0.8498], ["O", 0.0912, 0.1278, 0.7695], ["O", 0.6519, 0.0965, 0.7344], ["O", 0.6631, 0.8363, 0.6088]]}, "definitions": "The barrier for holes is the channel's valence edge less the insulator's, and that for electrons is the insulator's conduction edge less the channel's. By our own rule, the glass's valence edge passes over one filled level for every 20 anions, which in oxides usually puts it 0.2 to 0.7 eV under the highest, and with nitrogen can put it further. Its conduction edge passes over up to as many empty levels that are spread over fewer than ten atoms.", "run_times": ["r²SCAN and HSE06 on the channel's crystal in our DFT code (8 atoms): 44 s on 16 vCPUs (Intel Xeon).", "melt, quench and vibrations of the glass with PET-MAD, 6 runs (105 atoms): 1,690 to 1,758 s each on 4 vCPUs (AMD EPYC).", "r²SCAN relaxation of the glass in our DFT code, 6 runs (105 atoms): 90 to 302 s each on 16 vCPUs (AMD EPYC, Intel Xeon).", "levels of the glass in our DFT code, once with HSE06 and twice with dielectric-dependent PBE0, 6 runs (105 atoms): 228 to 776 s each on 16 vCPUs (AMD EPYC, Intel Xeon).", "melt and quench of the insulator on the channel with PET-MAD, 10 runs (234 atoms): 548 to 1,696 s each on 16 vCPUs (AMD EPYC, Intel Xeon).", "r²SCAN relaxation of the stack in our DFT code, 10 runs (234 atoms): 271 to 875 s each on 16 vCPUs (AMD EPYC, Intel Xeon)."]}